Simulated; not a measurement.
{"material": "Tm on InAs(001)", "family": "semiconductors under one contact", "design": {"semiconductor": "InAs", "face": "(001)", "contact": "Tm"}, "name": "Tm on InAs(001)", "semiconductor": "InAs", "semiconductor_face": "(001)", "contact": "Tm", "contact_structure": "hcp", "contact_space_group": "P6_3/mmc", "spin": "none, so any magnetic order is left out", "terminating_element": null, "segregated_element": null, "method": "Periodic cells of alternating semiconductor and contact, each with two interfaces and its own orientation of the contact, which takes the strain. The learned potential PET-MAD chose each cell's endings and arrangement. Our DFT code then relaxed all but the semiconductor's middle in r²SCAN (PAW, 480 eV). A barrier joins r²SCAN's Fermi level to the bulk's HSE06 band edges through the electrostatic potential in that middle, with spin–orbit coupling in the valence edge. It and the interface energy are means of the cell's two interfaces. The interface energy is against the bulk semiconductor and the strained contact, whose strain energy is the learned potential's, at the chemical potentials given, which are in the middle of any range that is left free, and against the pure element for any added atoms. That with no reservoir has each cell at the potentials that favour it least, of those that the two crystals allow. A relaxation has settled once its forces are under 0.12 eV/Å and the next step promises under 0.03 eV, or once they are under 0.35 eV/Å and two steps have gained under 0.03 eV.", "check_against_measurements": {"summary": "The calculated electron barriers were compared with 84 published values, for cleanly laid metals and a few silicides on 16 semiconductors, and their difference between two semiconductors under one contact was 0.42 eV off (root mean square), or 0.38 eV without two partly finished cases. Diamond, SiC, GaN and ZnO were then set aside, as their barriers had been 0.6 to 1.2 eV off in separate checks of changing the contact, and on the other eleven it was 0.30 eV off, against 0.58 eV for predicting none, with barriers that were 0.16 eV too low on average, and nearly 0.4 eV on ZnS, ZnTe and CdTe. The difference between two contacts on one III–V crystal was worse than predicting none, and so was that between two nitrides or other such compounds on Si or Ge. On Ge, counting a later comparison, six of the seven contacts that were calculated under 0.35 eV measure 0.49 to 0.60. The ordered alloys, InAs, GaSb, AlSb, AlP, BP, BAs, BeTe, CdSe, the polar faces of CdS, compound contacts on any of these but Si and Ge, hole barriers, interface energies and the effect of changing the face are unchecked.", "properties": {"electron barrier": {"bar": "missed, with an error in a change of 0.42 eV, against a bar of 0.40 and 1.50 for predicting no change, once two partly finished cases are counted", "least_change_taken_as_resolved": "0.45 eV"}}, "failed": {"a barrier's change between two contacts on one III–V crystal": "an error in a change of 0.22 eV, against a bar of 0.40 and 0.17 for predicting no change", "a barrier's change between two nitrides or other such compounds on Si or Ge": "an error in a change of 0.36 eV, against a bar of 0.40 and 0.26 for predicting no change"}}, "known_limit": "Where our DFT code holds a lanthanide's 4f shell in the core, it uses pslibrary's PAW files with an added f projector. That projector was set by agreement with VASP, so a repeat in VASP isn't wholly independent.", "notes": ["arsenic's chemical potential is against its layers as r²SCAN relaxed them, which lie much further apart than in grey arsenic", "the 4f electrons of Tm are held in the core, as for a trivalent atom", "every interface is clean and at 0 K; the search lets the outer 3 to 4 Å of each crystal mix, which for a reactive metal can take up most or all of the contact, as that may be only 11 Å thick", "the search is short and can miss the lowest arrangement, and the barriers have no image lowering or band bending", "the k-mesh is shifted to leave out the zone's centre, so states at a band's very edge aren't sampled; a negative barrier means that the Fermi level lies in the band, and its size is rough", "VASP supplied the band edges' small steps from the k-mesh to the true extrema, and the spin–orbit shift", "the learned potential was given Y in place of Tm"], "caution": "Some of these results are doubtful; see the notes after them.", "electron_barrier_eV": -0.32, "hole_barrier_eV": 0.56, "hse06_band_gap_eV": 0.25, "interface_energy_J_per_m2": -2.86, "interface_energy_with_no_reservoir_J_per_m2": -2.64, "values_are": "means over the cells", "cells_without_a_result": 0, "barrier_standard_error_eV": 0.14, "barrier_standard_error_is": "from the 0.14 eV by which such a contact's cells usually scatter", "chemical_potentials_against_the_elements_eV": {"In": -0.39, "As": -0.39, "Tm": 0.0}, "cells": [{"contact_face": "(0001)", "contact_strains_percent": [3.0, -0.9], "area_angstrom2": 56.0, "formula": "As28In24Tm30", "electron_barrier_eV": -0.32, "hole_barrier_eV": 0.56, "interface_energy_J_per_m2": -2.86, "rough_electron_barriers_at_the_semiconductors_upper_and_lower_faces_from_the_field_in_its_middle_eV": [-0.45, -0.18], "depth_of_the_deepest_atom_whose_bonding_differs_from_the_bulks_angstrom": 4.5, "k_mesh": [6, 4, 1], "largest_force_eV_per_angstrom": 0.087, "relaxation_settled": true, "thickest_mixed_layer_angstrom": 7.8, "contact_atoms": 30, "contact_atoms_over_3.6_angstrom_from_the_semiconductors": 5, "structure_from_the_learned_potential": {"lattice_angstrom": [[4.319, 4.319, 0.0], [-8.638, 4.319, 0.0], [1.057, -2.474, 41.858]], "species": ["As", "As", "Tm", "Tm", "Tm", "Tm", "As", "Tm", "Tm", "As", "In", "Tm", "In", "As", "As", "Tm", "Tm", "As", "In", "Tm", "In", "In", "In", "As", "As", "As", "In", "In", "In", "As", "As", "As", "In", "In", "In", "As", "As", "As", "In", "In", "In", "As", "As", "As", "In", "In", "In", "As", "As", "As", "In", "In", "In", "As", "As", "In", "Tm", "Tm", "In", "As", "In", "Tm", "Tm", "Tm", "As", "As", "As", "Tm", "Tm", "Tm", "Tm", "Tm", "Tm", "Tm", "Tm", "Tm", "Tm", "Tm", "Tm", "Tm", "Tm", "Tm"], "cartesian_positions_angstrom": [[-5.597, 4.513, -17.823], [-1.161, 3.663, -17.743], [-0.07, 0.799, -17.227], [1.902, 3.149, -17.242], [-3.677, 2.252, -17.023], [-2.993, 5.904, -16.99], [-4.558, 7.374, -15.213], [-6.229, 4.743, -14.914], [-0.716, 3.61, -14.762], [-1.055, 6.377, -14.72], [2.199, 5.129, -14.663], [-3.385, 6.173, -12.866], [1.949, 3.064, -12.731], [-1.89, 3.737, -12.205], [-6.18, 4.526, -12.057], [-4.22, 2.125, -11.96], [-0.458, 1.194, -11.58], [1.508, 4.384, -10.311], [-2.593, 5.187, -9.922], [-5.674, 6.332, -9.761], [-7.907, 4.275, -8.599], [-4.785, 3.887, -8.335], [-0.412, 4.178, -8.361], [-4.357, 6.432, -7.017], [0.01, 2.014, -6.921], [0.02, 6.247, -6.765], [-2.16, 2.16, -5.344], [-2.16, 6.478, -5.344], [2.16, 2.16, -5.344], [-2.16, 4.319, -3.818], [-6.478, 4.319, -3.818], [2.16, 4.319, -3.818], [-4.319, 8.638, -2.29], [0.0, 4.319, -2.29], [-4.319, 4.319, -2.29], [0.0, 2.16, -0.764], [-4.319, 2.16, -0.764], [-4.319, 6.478, -0.764], [-2.16, 6.478, 0.764], [-6.478, 6.478, 0.764], [-2.16, 2.16, 0.764], [-6.478, 4.319, 2.29], [2.16, 4.319, 2.29], [-2.16, 4.319, 2.29], [0.0, 4.319, 3.818], [-4.319, 4.319, 3.818], [0.0, 0.0, 3.818], [-4.319, 2.16, 5.344], [-4.319, 6.478, 5.344], [0.0, 2.16, 5.344], [-6.44, 6.587, 6.866], [-2.065, 2.222, 6.879], [-2.266, 6.419, 6.873], [-6.763, 4.364, 8.214], [2.385, 4.344, 8.519], [-2.795, 4.262, 8.859], [0.046, 5.688, 8.926], [0.136, 0.96, 10.218], [-5.301, 3.969, 10.353], [-0.765, 3.638, 10.662], [-4.885, 6.637, 11.277], [-2.933, 3.926, 12.481], [1.325, 4.065, 12.587], [-6.83, 3.766, 13.066], [-0.422, 1.364, 13.499], [-0.28, 6.235, 13.7], [-4.541, 5.921, 13.949], [-2.397, 1.631, 15.661], [-1.767, 5.164, 15.82], [-4.28, 7.813, 16.024], [1.194, 2.263, 15.714], [-4.952, 3.998, 15.98], [-0.463, 1.058, 18.809], [-5.623, 6.13, 18.791], [-2.994, 3.543, 18.79], [0.455, 4.476, 18.672], [-2.213, 7.018, 18.843], [1.035, 2.399, 21.693], [-4.309, 7.716, 21.657], [-1.545, 5.114, 21.708], [-2.4, 1.613, 21.758], [-4.884, 4.09, 21.625]]}, "structure_relaxed_in_r2scan": {"lattice_angstrom": [[4.319, 4.319, 0.0], [-8.638, 4.319, 0.0], [1.081, -2.428, 41.399]], "species": ["As", "As", "Tm", "Tm", "Tm", "Tm", "As", "Tm", "Tm", "As", "In", "Tm", "In", "As", "As", "Tm", "Tm", "As", "In", "Tm", "In", "In", "In", "As", "As", "As", "In", "In", "In", "As", "As", "As", "In", "In", "In", "As", "As", "As", "In", "In", "In", "As", "As", "As", "In", "In", "In", "As", "As", "As", "In", "In", "In", "As", "As", "In", "Tm", "Tm", "In", "As", "In", "Tm", "Tm", "Tm", "As", "As", "As", "Tm", "Tm", "Tm", "Tm", "Tm", "Tm", "Tm", "Tm", "Tm", "Tm", "Tm", "Tm", "Tm", "Tm", "Tm"], "cartesian_positions_angstrom": [[-5.629, 4.524, -17.644], [-1.173, 3.541, -17.587], [0.014, 0.708, -17.047], [1.864, 3.173, -17.099], [-3.698, 2.182, -16.91], [-2.959, 5.858, -16.91], [-4.552, 7.28, -15.141], [-6.216, 4.667, -14.805], [-0.61, 3.519, -14.683], [-1.11, 6.28, -14.69], [2.217, 5.118, -14.629], [-3.366, 6.067, -12.838], [1.962, 2.996, -12.725], [-1.915, 3.632, -12.21], [-6.122, 4.323, -11.988], [-4.19, 2.017, -12.041], [-0.384, 1.076, -11.65], [1.562, 4.412, -10.316], [-2.67, 5.125, -9.951], [-5.653, 6.369, -9.868], [-8.002, 4.379, -8.61], [-4.88, 4.021, -8.243], [-0.446, 4.255, -8.427], [-4.343, 6.519, -6.997], [-0.006, 2.105, -6.914], [0.016, 6.307, -6.785], [-2.16, 2.16, -5.344], [-2.16, 6.478, -5.344], [2.16, 2.16, -5.344], [-2.16, 4.319, -3.818], [-6.478, 4.319, -3.818], [2.16, 4.319, -3.818], [-4.319, 8.638, -2.29], [0.0, 4.319, -2.29], [-4.319, 4.319, -2.29], [0.0, 2.16, -0.764], [-4.319, 2.16, -0.764], [-4.319, 6.478, -0.764], [-2.16, 6.478, 0.764], [-6.478, 6.478, 0.764], [-2.16, 2.16, 0.764], [-6.478, 4.319, 2.29], [2.16, 4.319, 2.29], [-2.16, 4.319, 2.29], [0.0, 4.319, 3.818], [-4.319, 4.319, 3.818], [0.0, 0.0, 3.818], [-4.319, 2.16, 5.344], [-4.319, 6.478, 5.344], [0.0, 2.16, 5.344], [-6.447, 6.582, 6.904], [-2.09, 2.192, 6.867], [-2.243, 6.462, 6.916], [-6.841, 4.401, 8.293], [2.319, 4.37, 8.517], [-2.737, 4.228, 8.774], [0.023, 5.743, 9.028], [0.015, 0.88, 10.258], [-5.194, 4.122, 10.302], [-0.758, 3.602, 10.66], [-5.079, 6.734, 11.459], [-3.011, 3.872, 12.358], [1.001, 3.842, 12.795], [-6.746, 3.828, 13.035], [-0.35, 1.294, 13.682], [-0.237, 6.308, 13.711], [-4.236, 5.849, 13.938], [-2.432, 1.602, 15.652], [-1.691, 5.157, 15.781], [-4.302, 7.779, 15.926], [1.076, 2.281, 15.978], [-4.95, 4.078, 15.98], [-0.446, 1.047, 18.752], [-5.527, 6.133, 18.714], [-2.944, 3.542, 18.654], [0.497, 4.511, 18.632], [-2.187, 7.03, 18.709], [1.049, 2.368, 21.468], [-4.32, 7.667, 21.526], [-1.504, 5.119, 21.474], [-2.347, 1.597, 21.564], [-4.831, 4.087, 21.418]]}}], "notes_on_the_results": {"notes": ["in cell 1 the two interfaces together are rich in the semiconductor's anions, as the search could choose among a face's endings and add atoms; a real contact with fewer to draw on could have another barrier", "at electron barriers under 0.11 eV the Fermi level is inside r²SCAN's own conduction band, whose electrons may hold the barrier up", "in its cell the two crystals have mixed, so the interface isn't abrupt: the barrier there is that of the mixed layer found, and not of the contact's own crystal and face, and the interface energy includes the heat of that reaction, as far as this thin cell and short search let it go", "the search could add or remove atoms at the chemical potentials given, as if from a reservoir, and the interface energy includes what that gained; had the two crystals been their only source, with pure elements left over, the same cells would give −2.64 J/m², or less if those elements reacted in turn", "the learned potential has this contact's own cell up to 4% from r²SCAN's, so its choice of cells, and the strain energy that the interface energy rests on, are less sure"]}, "run_times": ["structure search with the learned potential PET-MAD, 2 runs (82 to 127 atoms): 419 to 857 s each on 16 vCPUs (AMD EPYC).", "r²SCAN relaxation in our DFT code (82 atoms): 96 s on 16 vCPUs (AMD EPYC).", "r²SCAN single point in our DFT code (82 atoms): 887 s on 16 vCPUs (Intel Xeon)."]}